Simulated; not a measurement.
{"formula": "SrLaReN4", "space_group": "P2_1/m", "property": "orbital make-up of the electronic states", "method": {"name": "r²SCAN, with Löwdin's projections of the states", "program": "our DFT code", "known_error": "In our tests on 61 crystals, our DFT code and VASP agreed within 0.05 eV on a centre and 1 point on a share nine times in ten, but another choice of orbitals often changes a share by 10 to 60% of itself, and typically moves a centre by 0.1 eV, or by 0.3 for an early metal's d and 0.7 for a metal's p."}, "notes": ["Our DFT code projects the states on free atoms' orbitals, made orthogonal by Löwdin's method, and our own script averages over energy, so counts and shares are approximate.", "A shell's centre is the mean energy of the middle 80% of its filled states, over all its element's atoms, and its marks are the means around their 10% and 90% points. Its count includes its share of the bonds, so a formally empty shell has one too.", "What a shell has below the lowest energy that is counted, as in the 2s bands of N, O and F, is left out, so its count can be short.", "Energies are from the valence-band top, and states are counted down to −12 eV. A shell may have gaps between its marks, so its centre is a mean and needn't be a level. Weight in a distant band can pull a mark far out, and the centre too.", "The shares of the highest filled and the lowest empty state are means over any states that are degenerate with them. Those within 0.3 eV can differ, since a flatter band nearby can outweigh that state.", "The rest of the states lies in shells that aren't named, such as most elements' outer s, or in no orbital, as between the atoms. Most metals' empty p shells aren't projected on, so their neighbours' counts and shares take in part of that weight.", "The empty d shell of Sr is projected on for the shares, and not for the counts.", "The d shells of Sr and La are wide enough to take in part of the neighbours' states, so their weight in the filled states can be too high.", "The f shell of La is empty in the free atom, so its count is mixed in from other states, and its weight in the filled states depends much on the projection.", "r²SCAN puts the empty f levels of La too low, so their share of the lowest empty states can be too high.", "These states are calculated without spin–orbit coupling, which would split Re 5d.", "The remaining notes are on the crystal's structure and ground state.", "The gap in r²SCAN is typically 20 to 30% too narrow, by our tests."], "values": {"filled_shells": {"La 5d": {"electrons_per_atom": 1.4, "centre_eV": -2.21, "lower_mark_eV": -4.2, "upper_mark_eV": -0.8}, "La 4f": {"electrons_per_atom": 0.2, "centre_eV": -1.17, "lower_mark_eV": -3.5, "upper_mark_eV": -0.2}, "Re 5d": {"electrons_per_atom": 4.2, "centre_eV": -3.92, "lower_mark_eV": -4.4, "upper_mark_eV": -3.3}, "N 2p": {"electrons_per_atom": 4.1, "centre_eV": -1.93, "lower_mark_eV": -4.1, "upper_mark_eV": -0.3}}, "shares_within_0.3_eV_of_the_valence_band_top_percent": {"N 2p": 89, "Sr 4d": 2, "La 4f": 2, "La 5d": 2, "the rest": 4}, "shares_within_0.3_eV_of_the_conduction_band_bottom_percent": {"Re 5d": 32, "N 2p": 22, "La 5d": 18, "Sr 4d": 16, "La 4f": 6, "the rest": 7}, "shares_of_the_highest_filled_state_percent": {"N 2p": 92, "La 4f": 3, "La 5d": 1, "the rest": 3}, "shares_of_the_lowest_empty_state_percent": {"Re 5d": 33, "N 2p": 20, "Sr 4d": 19, "La 5d": 17, "La 4f": 4, "the rest": 6}}, "structure": {"cell": {"a": 6.115, "b": 5.893, "c": 7.146, "beta": 107.37}, "sites": [["Sr", "2e", 0.2105, 0.25, 0.4273], ["La", "2e", 0.2886, 0.25, 0.9527], ["Re", "2e", 0.744, 0.25, 0.8058], ["N", "2e", 0.9204, 0.25, 0.0571], ["N", "2e", 0.9388, 0.25, 0.6576], ["N", "4f", 0.4469, 0.5069, 0.2341]], "relaxed_in": "r²SCAN", "starting_structure": "a calculated one from the Alexandria database"}, "ground_state": {"method": "r²SCAN", "program": "our DFT code", "energy_above_hull_meV_per_atom": 0, "magnetic_order": "none"}, "run_times": {"this_property": ["Our DFT code, r²SCAN single point with density of states, 2 runs (14 atoms, 100 k-points, 800-point k-mesh for the density of states): 25 to 44 s each on 16 vCPUs.", "Of these, the runs added for the analysis of the shells (methods run: r²SCAN) used 6.7 vCPU-minutes.", "Of these, the runs added for the analysis of the band edges (methods run: r²SCAN) used 12 vCPU-minutes.", "A calculation may also rest on runs that weren't added for it."]}}